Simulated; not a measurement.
{"material": "amorphous SiO₂/largely crystalline HfO₂ with an oxide layer of 50% Li and 50% U", "family": "dipole layers between amorphous silica and largely crystalline hafnia", "design": {"dopant": "Li", "codopant": "U", "share": 50}, "added_cations_1e14_per_cm2": {"Li": 3.63, "U": 3.63}, "method": "Learned potentials made this structure. NEP89 quenched the two films, and PET-MAD relaxed them, and then, with every mass set to 25 u, melted the middle of the stack at 5000 K, held it at 3200 K for 4.5 ps, cooled it to 1400 K in 9 ps and then to 100 K, and relaxed it. r²SCAN at 500 eV (PAW, Γ point, dipole correction) then relaxed it for up to 12 steps, towards 0.12 eV/Å. Atoms tagged 0 stayed where the potentials put them, and those tagged 2 moved as one body. The undoped stacks' and crystalline oxides' values were calculated beforehand in the DFT code, with the same PAW files. A threshold shift is the vacuum step of a blank, which is the same stack with a layer of HfO₂, less this stack's.", "check_against_measurements": "This method missed its check: for six elements, differences between mean shifts were 0.32 V off, where 0.25 was allowed and predicting no change gives 0.44. That supports a large change's direction, and not its size. The other quantities are unchecked. No measured shift was compared for Li. No measured shift was compared for U.", "limits": "There is no silicon channel, gate metal or fixed charge, and the layer was put at the interface by hand. The potentials have no explicit long-range electrostatics. PET-MAD's energies favour large dipoles more than r²SCAN's do, so it probably exaggerates differences between layers. The slab's free faces can set its gap. The melt's height is fixed by an assumed volume for each oxide, which the added thickness mostly repeats.", "note": "This is one small glass. Its step scatters from glass to glass by 0.6 to 1.2 V, depending on the layer, so only the mean of many is a prediction. A state's shares are as the DFT code divides it among the atoms, and another division would give other shares.", "zero_of_the_shifts": "The blank only adds HfO₂ to HfO₂, which should shift nothing, yet its vacuum step lies 0.26 ± 0.05 V from that of the stack with no layer, for an unknown cause. So the zero of these shifts is unsure by about that much, and those from the blank were mostly more negative than the measured ones.", "threshold_shift_of_all_cells_V": {"mean": -0.603, "standard_error": 0.077, "cells": 122, "mean_from_the_stack_with_no_layer": -0.338}, "r2SCAN": {"vacuum_step_hafnia_less_silica_eV": -1.115, "slab_gap_eV": 1.428, "highest_filled_state_shares": {"O": 0.91, "Si": 0.01, "Hf": 0.04, "Li": 0.02, "U": 0.01}, "lowest_empty_state_shares": {"O": 0.11, "Si": 0.0, "Hf": 0.01, "Li": 0.0, "U": 0.88}, "threshold_shift_V": -0.707, "largest_force_left_eV_per_angstrom": 0.095, "dopants": {"Li": {"effective_coordination_number": 2.53, "oxygen_bond_angstrom": 1.92, "share_of_its_oxygens_on_Si": 0.44, "share_of_its_oxygens_on_Hf": 0.56}, "U": {"effective_coordination_number": 4.83, "oxygen_bond_angstrom": 2.053, "share_of_its_oxygens_on_Si": 0.15, "share_of_its_oxygens_on_Hf": 0.75}}, "Si_O_Si_bridges": 44, "oxygens_on_one_Si": 8, "O_O_bonds": 0}, "structure_from_the_learned_potentials": {"cell_angstrom": [10.5, 10.5, 29.0], "elements": "O O Si O O O O O O Si Si Si Si O O Si O Si O O O Si Si O O Si O O Si O O O O Si O Si Si O O Si O O O O O O O O Si O O O Si O O O O Si Si Si Si O Si Si O O O O O Si O O Hf O O Hf O Hf Hf O O O Hf Hf O O Hf O Hf O Hf O O O Hf O Hf O O O O O Hf O O O O O O O O O O O O O O O O Hf O O Hf Hf O O O Hf O O Hf Hf O O O Hf O O Hf Hf O Hf Hf Hf Li O O Li O O O U O O U O Li O O O Li U U O O O", "tags": "1100100101001000111011101110101010011110011010010110010101100001001110102121212121212111222222121111122122221112111121111112112222112222122121221111111111111111111111", "positions_angstrom": [[8.385, 2.362, 12.332], [4.315, 8.284, 9.965], [0.344, 5.976, 6.276], [9.718, 9.804, 5.465], [0.654, 10.264, 17.244], [4.152, 6.838, 7.963], [7.251, 0.693, 5.349], [9.008, 4.491, 10.948], [0.529, 8.757, 7.583], [6.834, 9.988, 11.464], [0.458, 9.596, 8.955], [3.5, 6.407, 6.536], [5.681, 5.356, 12.045], [6.832, 5.11, 6.826], [0.654, 3.058, 8.008], [5.507, 4.121, 6.694], [6.817, 10.35, 9.879], [9.56, 8.699, 11.278], [7.878, 5.848, 9.124], [6.113, 8.684, 7.969], [1.679, 2.473, 10.318], [5.404, 3.296, 9.804], [8.331, 5.922, 10.692], [4.323, 5.068, 6.079], [0.418, 9.176, 12.085], [1.913, 9.483, 11.471], [4.948, 2.859, 15.272], [5.189, 3.599, 8.202], [0.495, 2.102, 9.291], [5.562, 2.706, 5.822], [7.009, 6.175, 11.569], [8.28, 10.356, 7.552], [6.379, 0.632, 12.585], [6.818, 10.139, 8.235], [4.544, 0.043, 5.432], [2.934, 2.001, 11.237], [5.895, 1.997, 16.245], [5.755, 8.861, 11.878], [9.621, 9.252, 9.758], [5.759, 1.071, 5.986], [3.595, 9.379, 7.583], [4.558, 6.565, 12.255], [4.318, 2.171, 10.363], [9.48, 6.137, 7.206], [5.949, 4.408, 13.294], [8.721, 3.647, 7.556], [3.735, 7.748, 5.574], [1.718, 9.167, 9.892], [0.486, 8.895, 5.949], [9.545, 2.151, 9.978], [9.365, 7.102, 11.14], [1.92, 6.02, 6.754], [4.563, 8.34, 8.387], [6.962, 2.886, 10.124], [1.916, 9.595, 5.504], [5.102, 4.604, 10.708], [0.292, 7.362, 5.38], [4.442, 8.015, 11.543], [6.193, 10.472, 14.086], [8.717, 0.44, 6.081], [3.476, 9.358, 5.955], [0.119, 4.393, 5.797], [10.071, 3.192, 6.791], [8.45, 2.954, 10.88], [9.642, 1.796, 6.079], [0.574, 0.648, 8.579], [3.013, 8.51, 12.189], [2.55, 0.455, 11.632], [4.579, 10.315, 14.377], [8.234, 5.179, 7.693], [8.305, 9.486, 11.907], [5.866, 0.78, 7.582], [6.625, 5.884, 22.124], [4.996, 4.954, 17.39], [4.876, 6.997, 21.833], [0.358, 8.316, 16.708], [6.624, 4.511, 23.597], [4.834, 1.614, 19.406], [1.378, 3.22, 23.225], [3.569, 3.202, 19.562], [3.127, 4.511, 23.595], [7.106, 6.542, 17.219], [8.377, 8.47, 23.22], [1.417, 6.496, 18.953], [1.379, 9.726, 21.638], [9.902, 6.71, 17.68], [8.285, 10.165, 19.472], [1.477, 1.744, 18.436], [3.125, 5.884, 22.122], [3.126, 9.761, 23.596], [10.126, 0.637, 22.12], [10.126, 4.514, 23.597], [3.127, 2.07, 23.651], [6.627, 7.32, 23.649], [1.259, 3.237, 19.687], [1.378, 4.475, 21.641], [8.253, 2.86, 18.637], [7.867, 8.391, 18.913], [10.151, 6.083, 20.068], [6.399, 6.668, 14.845], [2.654, 1.32, 15.614], [8.375, 4.475, 21.642], [8.377, 3.22, 23.224], [10.018, 1.027, 15.013], [10.126, 2.072, 23.649], [3.126, 7.32, 23.647], [4.876, 1.749, 21.834], [10.126, 7.323, 23.648], [1.826, 8.836, 15.238], [6.5, 0.478, 20.024], [6.498, 5.963, 19.98], [8.375, 9.725, 21.636], [8.484, 4.729, 18.101], [1.132, 4.577, 18.266], [0.86, 8.415, 18.894], [1.59, 6.162, 13.268], [8.376, 7.0, 21.833], [3.218, 0.522, 20.054], [6.253, 3.128, 19.411], [7.123, 8.21, 16.088], [9.847, 2.938, 19.835], [3.209, 5.996, 19.901], [8.357, 6.453, 19.099], [6.626, 0.634, 22.124], [10.141, 0.245, 20.033], [5.611, 9.308, 16.781], [10.126, 9.763, 23.59], [1.378, 8.47, 23.221], [4.876, 9.722, 21.639], [1.378, 1.752, 21.834], [4.898, 4.779, 19.387], [1.442, 10.316, 19.199], [4.877, 4.473, 21.639], [6.627, 2.07, 23.65], [6.627, 9.761, 23.595], [4.877, 8.468, 23.223], [4.993, 1.285, 17.402], [8.376, 1.751, 21.833], [3.126, 0.635, 22.125], [0.728, 1.617, 16.323], [1.376, 7.0, 21.832], [3.064, 3.163, 14.582], [10.125, 5.886, 22.125], [4.877, 3.219, 23.222], [9.509, 1.429, 13.361], [6.944, 3.067, 16.815], [6.747, 1.034, 15.226], [8.649, 0.31, 16.029], [1.928, 6.839, 17.052], [9.793, 2.989, 17.038], [3.601, 5.068, 14.835], [6.369, 5.032, 15.842], [7.025, 9.163, 14.306], [0.118, 6.416, 15.326], [10.158, 4.881, 16.415], [8.974, 8.86, 16.256], [6.731, 2.692, 13.048], [4.037, 7.691, 15.448], [3.006, 2.782, 12.65], [8.347, 4.785, 15.304], [5.075, 8.34, 20.278], [3.704, 9.854, 16.149], [2.605, 6.862, 14.556], [3.13, 9.532, 17.917], [1.23, 3.564, 15.412], [8.277, 0.94, 17.968]]}, "structure_after_r2SCAN": {"cell_angstrom": [10.5, 10.5, 29.0], "elements": "O O Si O O O O O O Si Si Si Si O O Si O Si O O O Si Si O O Si O O Si O O O O Si O Si Si O O Si O O O O O O O O Si O O O Si O O O O Si Si Si Si O Si Si O O O O O Si O O Hf O O Hf O Hf Hf O O O Hf Hf O O Hf O Hf O Hf O O O Hf O Hf O O O O O Hf O O O O O O O O O O O O O O O O Hf O O Hf Hf O O O Hf O O Hf Hf O O O Hf O O Hf Hf O Hf Hf Hf Li O O Li O O O U O O U O Li O O O Li U U O O O", "tags": "1100100101001000111011101110101010011110011010010110010101100001001110102121212121212111222222121111122122221112111121111112112222112222122121221111111111111111111111", "positions_angstrom": [[8.335, 2.281, 12.299], [4.274, 8.32, 9.956], [0.344, 5.976, 6.276], [9.718, 9.804, 5.465], [0.435, 10.353, 16.976], [4.152, 6.838, 7.963], [7.251, 0.693, 5.349], [8.96, 4.478, 11.008], [0.529, 8.757, 7.583], [6.793, 9.985, 11.444], [0.458, 9.596, 8.955], [3.5, 6.407, 6.536], [5.63, 5.368, 11.98], [6.832, 5.11, 6.826], [0.654, 3.058, 8.008], [5.507, 4.121, 6.694], [6.817, 10.338, 9.868], [9.527, 8.717, 11.273], [7.896, 5.836, 9.132], [6.113, 8.684, 7.969], [1.683, 2.47, 10.273], [5.406, 3.251, 9.782], [8.311, 5.912, 10.705], [4.323, 5.068, 6.079], [0.387, 9.202, 12.084], [1.892, 9.489, 11.468], [4.691, 2.907, 15.081], [5.189, 3.599, 8.202], [0.484, 2.1, 9.279], [5.562, 2.706, 5.822], [6.963, 6.176, 11.534], [8.28, 10.356, 7.552], [6.259, 0.65, 12.487], [6.818, 10.139, 8.235], [4.544, 0.043, 5.432], [2.935, 1.986, 11.17], [5.636, 2.093, 16.081], [5.752, 8.818, 11.849], [9.611, 9.259, 9.756], [5.759, 1.071, 5.986], [3.595, 9.379, 7.583], [4.493, 6.542, 12.165], [4.327, 2.109, 10.309], [9.48, 6.137, 7.206], [5.906, 4.462, 13.276], [8.721, 3.647, 7.556], [3.735, 7.748, 5.574], [1.7, 9.146, 9.9], [0.486, 8.895, 5.949], [9.542, 2.162, 9.971], [9.31, 7.123, 11.162], [1.92, 6.02, 6.754], [4.563, 8.34, 8.387], [6.968, 2.875, 10.075], [1.916, 9.595, 5.504], [5.078, 4.543, 10.699], [0.292, 7.362, 5.38], [4.405, 8.015, 11.523], [5.976, 10.535, 13.986], [8.717, 0.44, 6.081], [3.476, 9.358, 5.955], [0.119, 4.393, 5.797], [10.071, 3.192, 6.791], [8.427, 2.93, 10.876], [9.642, 1.796, 6.079], [0.574, 0.648, 8.579], [2.974, 8.496, 12.194], [2.545, 0.453, 11.608], [4.352, 10.422, 14.206], [8.234, 5.179, 7.693], [8.297, 9.556, 11.921], [5.866, 0.78, 7.582], [6.301, 5.958, 21.87], [4.7, 5.04, 17.197], [4.552, 7.072, 21.579], [0.072, 8.406, 16.456], [6.299, 4.585, 23.342], [4.528, 1.696, 19.198], [1.053, 3.294, 22.97], [3.251, 3.282, 19.335], [2.802, 4.585, 23.34], [6.819, 6.537, 17.011], [8.052, 8.545, 22.966], [1.113, 6.56, 18.729], [1.054, 9.8, 21.383], [9.615, 6.785, 17.41], [7.956, 10.23, 19.207], [1.166, 1.822, 18.198], [2.8, 5.958, 21.867], [2.801, 9.835, 23.342], [9.802, 0.712, 21.866], [9.802, 4.588, 23.342], [2.802, 2.144, 23.396], [6.302, 7.394, 23.394], [0.962, 3.294, 19.47], [1.053, 4.549, 21.386], [7.959, 2.949, 18.432], [7.545, 8.486, 18.485], [9.837, 6.227, 19.822], [6.073, 6.831, 14.698], [2.391, 1.431, 15.388], [8.05, 4.55, 21.387], [8.052, 3.294, 22.969], [9.79, 1.044, 14.786], [9.802, 2.146, 23.394], [2.801, 7.394, 23.392], [4.552, 1.823, 21.579], [9.802, 7.397, 23.394], [1.581, 8.898, 15.034], [6.193, 0.556, 19.773], [6.182, 6.065, 19.728], [8.05, 9.799, 21.382], [8.28, 4.806, 17.955], [0.786, 4.656, 18.077], [0.583, 8.48, 18.591], [1.566, 5.929, 13.147], [8.051, 7.074, 21.578], [2.898, 0.592, 19.796], [5.941, 3.211, 19.19], [6.874, 8.31, 16.067], [9.555, 2.964, 19.626], [2.905, 6.102, 19.659], [8.038, 6.531, 18.876], [6.301, 0.709, 21.869], [9.818, 0.269, 19.759], [5.316, 9.435, 16.611], [9.801, 9.838, 23.335], [1.053, 8.544, 22.966], [4.551, 9.796, 21.385], [1.053, 1.826, 21.579], [4.59, 4.848, 19.16], [1.131, 10.392, 18.936], [4.553, 4.547, 21.384], [6.302, 2.144, 23.395], [6.302, 9.835, 23.341], [4.552, 8.542, 22.968], [4.705, 1.374, 17.203], [8.051, 1.825, 21.578], [2.801, 0.709, 21.87], [0.451, 1.722, 16.083], [1.051, 7.074, 21.577], [2.833, 3.266, 14.43], [9.801, 5.96, 21.87], [4.553, 3.293, 22.968], [9.268, 0.943, 13.081], [6.651, 3.21, 16.619], [6.523, 1.152, 15.07], [8.375, 0.42, 15.817], [1.65, 6.826, 16.778], [9.476, 3.072, 16.762], [3.53, 5.15, 14.766], [6.01, 5.145, 15.579], [6.814, 9.246, 14.268], [-0.138, 6.536, 15.034], [9.88, 4.99, 16.176], [8.725, 8.977, 16.063], [6.78, 2.71, 13.157], [3.787, 7.826, 15.275], [2.975, 2.838, 12.535], [8.085, 4.914, 15.153], [4.592, 8.379, 20.041], [3.41, 9.917, 15.938], [2.335, 6.85, 14.482], [2.87, 9.538, 17.702], [1.004, 3.716, 15.25], [7.96, 1.022, 17.734]]}, "run_times": ["melt and quench of 2 cells with the learned potential PET-MAD, 64 runs (166 atoms): 2,204 to 5,526 s each on 4 vCPUs (AMD EPYC, Intel Xeon).", "r²SCAN relaxation, 127 runs (166 atoms): 460 to 5,782 s each on 16 vCPUs (AMD EPYC, Intel Xeon).", "HSE06 single point, 4 runs (166 atoms): 668 to 1,312 s each on 16 vCPUs (AMD EPYC, Intel Xeon)."]}